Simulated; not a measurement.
{"formula": "SrCo2Fe(PO4)3", "space_group": "Imma", "property": "lattice thermal conductivity", "of": {"temperature_K": 600}, "method": {"name": "the phonons' Boltzmann equation with three-phonon, four-phonon and isotope scattering but none by spins, and wave-like tunnelling between branches, on forces from r²SCAN+U", "program": "The DFT code, phono3py 4.13 and FourPhonon 1.3, with our own scripts for the force constants", "known_error": "In our test of r²SCAN near 300 K on 44 crystals that are bonded in three dimensions, it lay typically 13% above single crystals' measured values and 50% above polycrystals', and one in ten was off by a factor of 2. None of those was a metal or a magnet, or held hydrogen."}, "notes": ["The crystal is taken as perfectly ordered, and any mixing of its elements on one kind of site, as in a solid solution, would usually lower the conductivity, and greatly if their masses differ widely.", "The conductivity is a mean over directions, for the perfect lattice as it is at 0 K, whether or not that survives to this temperature.", "The force constants were fitted to the forces in 20 randomly displaced supercells, with Born charges found by perturbation theory with PBEsol+U, on the crystal as relaxed in that, with a U of 3.32 eV on Co and 3.5 eV on Fe.", "The forces are those of the antiferromagnetic state that was calculated, at 0 K. Heat that the spins carry is left out, and so is their scattering of phonons. That scattering would lower the lattice's part, above all where the spins are disordered. In our test at 300 K, MnF₂, MnO and MnTe, and NiO and Fe₂O₃ with a U, came out at 0.7 to 1.4 times their measured conductivities, but Cr₂O₃ at 3.4 times.", "The strongest bonds set the cubic forces' share, which says little of a loosely held atom.", "The carriers' medians are weighted by the heat that each mode carries, and that of the free path needn't be the product of the other two. These medians follow whichever modes still carry the heat, so more scattering can raise them.", "Branches are counted from the lowest at each wavevector.", "The phonons' mesh has 126 wavevectors, and a listed mode's share of the heat is that of all its equivalent wavevectors together. The modes nearest Γ also stand for the longer waves that the mesh misses, so their shares, and those of the lowest frequencies, depend on the mesh.", "Tunnelling between branches is in the conductivity, and is left out of the shares of the heat and of the medians.", "The grains' walls are taken to scatter every phonon. The values by axis within one grain have the bulk crystal's tunnelling.", "An element's sites are numbered in the order in which the structure lists them.", "The heat capacity and the diffusivity too are the vibrations' alone.", "Wavevectors q are in the reciprocal axes of the conventional cell.", "The remaining notes are on the crystal's structure and ground state.", "In our tests on oxides, the gap in r²SCAN with a U missed measured ones by 0.5 eV on average, and was about as often too wide as too narrow.", "r²SCAN+U can choose the wrong magnetic order, or give one to a crystal that really has none."], "structure": {"cell": {"a": 10.425, "b": 13.293, "c": 6.563}, "sites": [["Sr", "4e", 0, 0.25, 0.4041], ["Co", "8g", 0.25, 0.6329, 0.25], ["Fe", "4a", 0, 0, 0], ["P", "4e", 0, 0.25, 0.9102], ["P", "8g", 0.25, 0.0722, 0.25], ["O", "8h", 0, 0.1564, 0.046], ["O", "8i", 0.1172, 0.25, 0.765], ["O", "16j", 0.1386, 0.0043, 0.7957], ["O", "16j", 0.2105, 0.1359, 0.4323]], "relaxed_in": "r²SCAN+U (U = 2.3 eV on Co and 2.5 eV on Fe)", "starting_structure": "a calculated one from the Materials Cloud three-dimensional crystals database, as copied in the data set Massive Atomic Diversity"}, "values": {"conductivity_W_per_m_K": 2.2, "conductivity_by_axis_W_per_m_K": {"a": 2.0, "b": 2.1, "c": 2.5}, "isotopically_pure_conductivity_W_per_m_K": 2.2, "conductivity_in_100_nm_grains_W_per_m_K": 1.8, "conductivity_by_axis_within_one_100_nm_grain_W_per_m_K": {"a": 1.8, "b": 1.7, "c": 2.0}, "frequency_below_which_heat_is_carried_in_100_nm_grains_cm-1": {"50%": 73, "90%": 429}, "percent_of_heat_by_the_lowest_three_branches_in_100_nm_grains": 58, "lattice_thermal_diffusivity_mm2_per_s": 0.72, "isochoric_heat_capacity_MJ_per_m3_K": 3.03, "heat_carriers": {"median_free_path_nm": 15, "median_speed_km_per_s": 3.2, "median_lifetime_ps": 3.4, "percent_of_heat_capacity_that_carries_half_the_heat": 0.41}, "frequency_below_which_heat_is_carried_cm-1": {"50%": 59, "90%": 310}, "percent_of_heat_by_frequency_cm-1": {"0 to 100": 70, "100 to 200": 16, "200 to 300": 4, "300 to 400": 2, "400 to 500": 1, "500 to 600": 1, "600 to 700": 0, "700 to 800": 0, "800 to 900": 0, "900 to 1000": 2, "over 1000": 3}, "percent_of_heat_by_branch": {"1": 33, "2": 20, "3": 14, "4": 1, "5": 2, "6": 1, "7 to 114": 29}, "modes_that_carry_the_most_heat": [{"branch": 1, "at": "q = (0, 1/3, 0)", "equivalent_wavevectors": 2, "frequency_cm-1": 28, "speed_km_per_s": 3.3, "lifetime_ps": 41, "percent_of_heat": 7.0}, {"branch": 1, "at": "q = (0, 0, 1/7)", "equivalent_wavevectors": 2, "frequency_cm-1": 26, "speed_km_per_s": 3.5, "lifetime_ps": 45, "percent_of_heat": 6.8}, {"branch": 2, "at": "q = (0, 0, 1/7)", "equivalent_wavevectors": 2, "frequency_cm-1": 28, "speed_km_per_s": 3.8, "lifetime_ps": 22, "percent_of_heat": 3.9}, {"branch": 2, "at": "q = (1/3, 0, 0)", "equivalent_wavevectors": 2, "frequency_cm-1": 41, "speed_km_per_s": 3.5, "lifetime_ps": 14, "percent_of_heat": 3.8}, {"branch": 1, "at": "q = (1/3, 1/3, 0)", "equivalent_wavevectors": 4, "frequency_cm-1": 49, "speed_km_per_s": 3.2, "lifetime_ps": 11, "percent_of_heat": 3.7}, {"branch": 3, "at": "q = (0, 1/3, 0)", "equivalent_wavevectors": 2, "frequency_cm-1": 58, "speed_km_per_s": 6.5, "lifetime_ps": 5.6, "percent_of_heat": 3.6}, {"branch": 3, "at": "q = (0, 1/3, 1/7)", "equivalent_wavevectors": 4, "frequency_cm-1": 72, "speed_km_per_s": 5.9, "lifetime_ps": 3.4, "percent_of_heat": 3.0}, {"branch": 3, "at": "q = (1/3, 0, 0)", "equivalent_wavevectors": 2, "frequency_cm-1": 74, "speed_km_per_s": 5.8, "lifetime_ps": 4.0, "percent_of_heat": 2.9}], "heat_capacity_weighted_anharmonic_linewidth_percent_of_frequency": 3.7, "cubic_forces_at_classical_thermal_displacements_percent_of_harmonic": 19, "four_phonon_percent_of_heat_carrying_phonons_scattering": 12, "tunnelling_percent_of_conductivity": 26}, "ground_state": {"method": "r²SCAN+U", "program": "dft", "energy_above_hull_meV_per_atom": 0, "magnetic_order": "antiferromagnetic"}, "notes_on_the_results": {"notes": ["The conductivity would be 12% higher without four-phonon scattering, and unchanged in the relaxation-time approximation.", "Our own correction for the longest sound waves, which phono3py's mesh samples poorly, gives 15% of the conductivity.", "Tunnelling isn't calculated again for the mean values without four-phonon scattering, with one isotope of each element and in grains, but is held at 0.57 W/(m K).", "By the fitted force constants, the lowest optical mode at Γ is 84 cm⁻¹, moving the atoms mostly along b, with 77% of its kinetic energy on Sr and 16% on Co; and the lowest mode of the waves that double the cell, at q = (1/2, 1/2, 0), is 68 cm⁻¹, with 29% of its kinetic energy on Sr, 29% on O (11% on O4), 24% on Co and 13% on P.", "A separate calculation of its harmonic spectrum, by frozen waves, found no imaginary mode at its own wavevectors."]}, "run_times": {"this_property": ["Drawing of randomly displaced supercells: 5 s on 4 vCPUs (Intel Xeon).", "r²SCAN+U single point, 22 runs (spin-polarised): from 2.7 min (304 atoms, 1 k-point) to 14 min (380 atoms, 2 k-points) on 16 vCPUs (AMD EPYC), summing to 2.3 h.", "r²SCAN+U single point, 2 runs (380 atoms, 2×2×2 k-mesh, spin-polarised): 17 to 19 min each on 32 vCPUs (AMD EPYC).", "PBEsol+U single point, 3 runs (76 atoms, spin-polarised): from 23 s (12 k-points) to 54 s (54 k-points) on 16 vCPUs (AMD EPYC), summing to 1.7 min.", "PBEsol+U search for the lowest filling of the orbitals (76 atoms, 4 k-points, spin-polarised, light settings): 3.0 min on 16 vCPUs (AMD EPYC).", "PBEsol+U relaxation (76 atoms, 12 k-points, spin-polarised, 6 steps): 39 s on 16 vCPUs (AMD EPYC).", "PBEsol+U single point with band energies, 2 runs (76 atoms, 54 k-points, spin-polarised): 65 s (bands at 14 k-points) and 2.4 min (bands at 40 k-points) on 16 vCPUs (AMD EPYC).", "PBEsol+U DFPT permittivity and Born charges with their ground state (76 atoms, 45 k-points, 96-point k-mesh for the field's response in a reduced basis, spin-polarised): 32 min on 32 vCPUs (Intel Xeon).", "phono3py and FourPhonon, phonon Boltzmann transport with three-phonon scattering and randomly sampled four-phonon processes, after a fit of force constants to given forces (38 atoms, 126 three-phonon q-points): 11 min on 16 vCPUs (AMD EPYC).", "Together these used 78 vCPU-hours."]}}